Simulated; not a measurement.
{"formula": "LiBeAs", "space_group": "P4/nmm", "property": "elastic stiffness", "method": {"name": "r²SCAN, from the stresses under strains of about 1% with the atoms relaxed, at 0 K", "program": "dft", "known_error": "In our tests of r²SCAN on semiconductors and insulators without moments, the bulk modulus was typically 6% from the measured one (167 crystals), and the shear modulus 4%, mostly too high (57)."}, "notes": ["The constants are the independent ones, in Voigt's notation, with x along a and y in the plane of a and b.", "The first three moduli are a polycrystal's, as Hill's means of Reuss's and Voigt's bounds, and they give the sound speeds and the Debye temperature. The hydrostatic bulk modulus is a single crystal's, in the limit of zero pressure. The minimum conductivity is Cahill's estimate of what vibrations alone would carry in the same solid fully disordered, at high temperature, and isn't the crystal's.", "An elastically stable crystal can still have unstable vibrations.", "The remaining notes are on the crystal's structure and ground state.", "The gap in r²SCAN is typically 20 to 30% too narrow, by our tests."], "caution": "The crystal's structure or ground state is in some doubt; see the notes after the results.", "values": {"bulk_modulus_GPa": 56.9, "shear_modulus_GPa": 37.6, "young_modulus_GPa": 92.5, "poisson_ratio": 0.23, "elastically_stable": true, "elastic_constants_GPa": {"C11": 161, "C12": 6.0, "C13": 20.7, "C33": 102, "C44": 38.0, "C66": 14.5}, "density_g_per_cm3": 3.49, "hydrostatic_bulk_modulus_GPa": 56.1, "bulk_modulus_bounds_GPa": [56.1, 57.6], "shear_modulus_bounds_GPa": [32.1, 43.2], "universal_anisotropy_index": 1.8, "bulk_over_shear_modulus": 1.51, "young_moduli_along_x_y_z_GPa": [156, 156, 97.3], "linear_compressibilities_along_x_y_z_per_TPa": [5.05, 5.05, 7.73], "longitudinal_sound_speed_km_per_s": 5.54, "transverse_sound_speed_km_per_s": 3.28, "mean_sound_speed_km_per_s": 3.64, "debye_temperature_K": 445, "minimum_lattice_thermal_conductivity_W_per_m_K": 1.1}, "measured": ["Measured: density 3.41 g/cm³ (ZrSiS type, single crystal)."], "structure": {"origin_choice": 2, "cell": {"a": 3.738, "c": 6.193}, "sites": [["Li", "2c", 0.25, 0.25, 0.3494], ["Be", "2a", 0.75, 0.25, 0], ["As", "2c", 0.25, 0.25, 0.7776]], "relaxed_in": "r²SCAN", "starting_structure": "a measured one from the Crystallography Open Database"}, "ground_state": {"method": "r²SCAN", "program": "dft", "energy_above_hull_meV_per_atom": 0, "magnetic_order": "none"}, "notes_on_the_results": {"notes": ["The remaining notes are on the crystal's structure and ground state.", "Learned potentials relaxed some other structures of this formula and put them higher, and DFT didn't calculate them, so one may still be lower."]}, "run_times": {"this_property": ["r²SCAN relaxation in a fixed cell for the elastic constants, 4 runs (6 atoms, 192 k-points): from 7 s (4 steps) to 12 s (3 steps) on 4 vCPUs, summing to 39 s."]}}